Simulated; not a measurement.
{"formula": "Li2BiPuS4", "space_group": "P2/m", "property": "magnetic ground state among collinear orders", "method": {"name": "r²SCAN", "program": "dft", "known_error": "On compounds of Ce, Yb and the actinides in our tests, it told rightly whether a magnet has a net moment or is an antiferromagnet in 29 of 41, and gave moments to 30 of 43 that have no magnetic order."}, "notes": ["The moments are spins alone, and a site's is that within a sphere whose radius is about 0.4 of its atom's shortest bond.", "The values with spin–orbit coupling rest on a further run, with no atom moved and the spins started along c. All the others leave it out. A small change in an actinide's spin doesn't show that the coupling matters little.", "A partly filled 5f shell has several states in r²SCAN, and a calculation can end in one that is up to 0.1 eV per atom above the lowest, with another gap and another ranking of the magnetic orders.", "The moments on plutonium are the spins alone, without the orbital moment, which opposes the spin and is usually as large or larger. The real moments on plutonium, and their order, may be quite different, or they may vanish. With five 5f electrons plutonium's real moment is about 1 μB at most, and with six it is zero, so a larger spin here doesn't mean a larger real moment.", "r²SCAN puts the filled 5f levels of plutonium too high and the empty ones too low, so the real gap may be much wider than r²SCAN's.", "The ground state's two gaps alone don't show whether spin–orbit coupling has inverted the bands.", "With spin–orbit coupling a gap in r²SCAN is usually too narrow, unless the bands are inverted, so it needn't be nearer the real one than the gap without."], "structure": {"cell": {"a": 6.657, "b": 4.007, "c": 6.919, "beta": 110.63}, "sites": [["Li", "1a", 0, 0, 0], ["Li", "1f", 0, 0.5, 0.5], ["Bi", "1e", 0.5, 0.5, 0], ["Pu", "1g", 0.5, 0, 0.5], ["S", "2m", 0.2416, 0, 0.7438], ["S", "2n", 0.2447, 0.5, 0.2497]], "relaxed_in": "r²SCAN", "starting_structure": "a calculated one from the Alexandria database"}, "values": {"magnetic_order": "antiferromagnetic", "kind_of_order_is_decided_in_this_method": false, "net_moment_μB_per_formula_unit": 0.0, "site_moments_μB": {"Pu": [4.71, -4.71]}, "with_spin_orbit": {"sizes_of_spin_moments_μB": {"Pu": 4.52}}, "without_it_on_the_same_k_points": {"sizes_of_spin_moments_μB": {"Pu": 4.71}}, "list_of_orders_from_another_structure_or_filling": null}, "ground_state": {"method": "r²SCAN", "program": "dft", "energy_above_hull_meV_per_atom": 7}, "notes_on_the_results": {"notes": ["The magnetic order is undecided, since the orders that were compared may have ended in different structures or states. The values are for the one that ends lowest. Spins are opposed in all of the Pu–Pu pairs at 4.01 Å. The spins form alternating (110) layers, 3.4 Å apart.", "This is the lowest state found from eight collinear starts. The comparison of the orders puts this state 1.9 meV per Pu below parallel spins.", "Parallel spins gain 8.4 meV per Pu in a state that another run of the search reached, and that their final run lacks. The comparison of the orders is with that run, which has 48% of this state's k-points. Such a coarse mesh can put its energy several meV per magnetic atom off. So the difference isn't counted as a coupling of the spins, and parallel ones may lie lower still. Much of that gain may come from another filling of the f orbitals."]}}